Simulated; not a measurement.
{"formula": "Bi2FeAlO6", "space_group": "R3", "property": "infrared spectrum", "method": {"name": "r²SCAN+U (U = 2.5 eV on Fe), from the harmonic vibrations at Γ and the Born charges, with those charges from Berry phases, and with the electronic permittivity in HSE06", "program": "dft", "known_error": "In our tests of r²SCAN on 200 measured infrared and Raman lines of 41 crystals, half of the frequencies were within 1.6% and nine in ten within 7%, soft ones worst, but no intensity was compared with a measurement; none of those tests was on a magnet."}, "notes": ["In our tests HSE06's electronic permittivity was 5% below the measured one in MnO, and 7 to 25% below PBEsol+U's in four oxides.", "By symmetry, the optical modes are 9A + 9E, seen in both Raman and infrared spectra.", "Only a few kinds of bond are examined in naming a mode's motion, so it may also stretch others.", "The magnetic order has less symmetry than the atoms, and the modes are averaged over its domains, so any splitting that it causes is left out.", "The lines are at their harmonic, transverse frequencies. Stability away from Γ wasn't calculated. Intensities are areas, averaged over directions and for a mole of the formula as it's written. A relative one has the largest as 100. Brackets give the direction of the field that is absorbed. Only the main shares of the kinetic energy are given.", "r²SCAN can greatly overstate the polar distortion of a salt of Pb or Bi, and the frequencies and the static permittivity may then be well off.", "The values leave out spin–orbit coupling.", "The remaining notes are on the crystal's structure and ground state.", "In our tests on oxides, the gap in r²SCAN with a U missed measured ones by 0.5 eV on average, and was about as often too wide as too narrow.", "r²SCAN+U can choose the wrong magnetic order, or give one to a crystal that really has none."], "caution": "Some of these results are doubtful; see the notes after them.", "structure": {"cell": {"a": 5.488, "c": 13.665}, "sites": [["Bi", "3a", 0, 0, 0], ["Bi", "3a", 0, 0, 0.4974], ["Fe", "3a", 0, 0, 0.2234], ["Al", "3a", 0, 0, 0.7188], ["O", "9b", 0.1143, 0.7755, 0.7861], ["O", "9b", 0.124, 0.3573, 0.2907]], "relaxed_in": "r²SCAN+U (U = 2.5 eV on Fe)", "starting_structure": "a calculated one from the Open Quantum Materials Database"}, "values": {"infrared_active_lines": 18, "strongest_line_cm-1": 136, "its_intensity_km_per_mol": 2131, "total_intensity_km_per_mol": 11325, "highest_polar_longitudinal_frequency_cm-1": 707, "lines": [{"frequency_cm-1": 79, "symmetry": "E (⊥ c)", "relative_intensity": 18, "raman_active": true, "kinetic_energy": "Bi 89%"}, {"frequency_cm-1": 120, "symmetry": "A (∥ c)", "relative_intensity": 0, "raman_active": true, "kinetic_energy": "Bi 92%"}, {"frequency_cm-1": 136, "symmetry": "E (⊥ c)", "relative_intensity": 100, "raman_active": true, "kinetic_energy": "O 48%, Bi 34%"}, {"frequency_cm-1": 155, "symmetry": "A (∥ c)", "relative_intensity": 34, "raman_active": true, "kinetic_energy": "O 67%, Bi 18%"}, {"frequency_cm-1": 237, "symmetry": "A (∥ c)", "relative_intensity": 1, "raman_active": true, "kinetic_energy": "O 53%, Fe 31%"}, {"frequency_cm-1": 245, "symmetry": "E (⊥ c)", "relative_intensity": 25, "raman_active": true, "kinetic_energy": "O 77%, Fe 20%"}, {"frequency_cm-1": 279, "symmetry": "E (⊥ c)", "relative_intensity": 88, "raman_active": true, "kinetic_energy": "O 52%, Fe 44%"}, {"frequency_cm-1": 295, "symmetry": "A (∥ c)", "relative_intensity": 54, "raman_active": true, "kinetic_energy": "O 61%, Fe 31%"}, {"frequency_cm-1": 319, "symmetry": "A (∥ c)", "relative_intensity": 20, "raman_active": true, "kinetic_energy": "O 91%"}, {"frequency_cm-1": 362, "symmetry": "E (⊥ c)", "relative_intensity": 35, "raman_active": true, "kinetic_energy": "O 70%, Al 28%"}, {"frequency_cm-1": 372, "symmetry": "E (⊥ c)", "relative_intensity": 40, "raman_active": true, "kinetic_energy": "O 90%"}, {"frequency_cm-1": 407, "symmetry": "E (⊥ c)", "relative_intensity": 14, "raman_active": true, "kinetic_energy": "O 88%"}, {"frequency_cm-1": 415, "symmetry": "A (∥ c)", "relative_intensity": 41, "raman_active": true, "kinetic_energy": "Al 74%, O 22%", "motion": "stretches Al–O"}, {"frequency_cm-1": 479, "symmetry": "E (⊥ c)", "relative_intensity": 18, "raman_active": true, "kinetic_energy": "O 56%, Al 37%", "motion": "stretches Al–O and Fe–O"}, {"frequency_cm-1": 487, "symmetry": "A (∥ c)", "relative_intensity": 2, "raman_active": true, "kinetic_energy": "O 93%"}, {"frequency_cm-1": 562, "symmetry": "E (⊥ c)", "relative_intensity": 36, "raman_active": true, "kinetic_energy": "O 95%", "motion": "stretches Fe–O and Al–O"}, {"frequency_cm-1": 579, "symmetry": "A (∥ c)", "relative_intensity": 6, "raman_active": true, "kinetic_energy": "O 97%", "motion": "stretches Al–O and Fe–O"}, {"frequency_cm-1": 707, "symmetry": "A (∥ c)", "relative_intensity": 0, "raman_active": true, "kinetic_energy": "O 99%", "motion": "stretches Fe–O and Al–O"}]}, "ground_state": {"method": "r²SCAN+U", "program": "dft", "energy_above_hull_meV_per_atom": 45, "magnetic_order": "antiferromagnetic"}, "notes_on_the_results": {"notes": ["The second strongest line, at 279 cm⁻¹, is 88% as strong as the strongest, so a small error could make them change places.", "The Born charges, as means over directions and each element's atoms, are 4.75 for Bi, 3.63 for Fe, 3.47 for Al and −2.76 for O. A line's dipole needn't follow from the mean Born charges, since their principal values run from −3.26 to −1.99 for O."]}, "run_times": {"this_property": ["r²SCAN+U finite-difference Γ-point phonons with their ground state (20 atoms, 64 k-points, spin-polarised): 19 min on 16 vCPUs (Intel Xeon).", "r²SCAN+U single point with Berry-phase polarisation, 61 runs (20 atoms, 144 k-points, spin-polarised): 18 s to 1.7 min each on 16 vCPUs, summing to 53 min.", "HSE06 single point (20 atoms, 24 k-points, spin-polarised): 59 s on 16 vCPUs (Intel Xeon).", "HSE06 DFPT permittivity and Born charges with their ground state (20 atoms, 24 k-points, further k-points of its own for the field's response, spin-polarised): 9.3 min on 32 vCPUs (Intel Xeon).", "Together these used 24 vCPU-hours."]}}